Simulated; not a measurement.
{"material": "Mg₃La on BP(001)", "family": "metallic compounds on III–V and II–VI semiconductors", "design": {"semiconductor": "BP", "face": "(001)", "contact": "Mg3La"}, "name": "Mg₃La on BP(001)", "semiconductor": "BP", "semiconductor_face": "(001)", "contact": "Mg3La", "contact_structure": "relaxed from COD 1539226", "contact_space_group": "Fm-3m", "spin": "none, so any magnetic order is left out", "terminating_element": null, "segregated_element": null, "method": "Periodic cells of alternating semiconductor and contact, each with two interfaces and its own orientation of the contact, which takes the strain. The learned potential PET-MAD chose each cell's endings and arrangement. Our DFT code then relaxed all but the semiconductor's middle in r²SCAN (PAW, 480 eV). A barrier joins r²SCAN's Fermi level to the bulk's HSE06 band edges through the electrostatic potential in that middle, with spin–orbit coupling in the valence edge. It and the interface energy are means of the cell's two interfaces. The interface energy is against the bulk semiconductor and the strained contact, whose strain energy is the learned potential's, at the chemical potentials given, which are in the middle of any range that is left free, and against the pure element for any added atoms. That with no reservoir has each cell at the potentials that favour it least, of those that the two crystals allow. A relaxation has settled once its forces are under 0.12 eV/Å and the next step promises under 0.03 eV, or once they are under 0.35 eV/Å and two steps have gained under 0.03 eV.", "check_against_measurements": {"summary": "This method failed its comparison with measurements on such contacts. Against 47 published barriers of cleanly laid contacts on III–V crystals, nearly all pure metals and two on an antimony-covered face, it was 0.30 eV off (root mean square), and 0.19 eV too low on average. The difference between two contacts on one crystal was 0.22 eV off, which is worse than the 0.17 eV of predicting none, though the difference between two semiconductors under one metal did beat that. These compounds, the ordered alloys and interface energies are unchecked. So these values are this method's, and aren't known to be a real contact's.", "properties": {}}, "notes": ["every interface is clean and at 0 K; the search lets the outer 3 to 4 Å of each crystal mix, which for a reactive metal can take up most or all of the contact, as that may be only 11 Å thick", "the search is short and can miss the lowest arrangement, and the barriers have no image lowering or band bending", "the k-mesh is shifted to leave out the zone's centre, so states at a band's very edge aren't sampled; a negative barrier means that the Fermi level lies in the band, and its size is rough", "VASP supplied the band edges' small steps from the k-mesh to the true extrema, and the spin–orbit shift"], "caution": "Some of these results are doubtful; see the notes after them.", "electron_barrier_eV": 0.88, "hole_barrier_eV": 1.07, "hse06_band_gap_eV": 1.95, "interface_energy_J_per_m2": -0.04, "interface_energy_with_no_reservoir_J_per_m2": 0.62, "values_are": "means over the cells", "cells_without_a_result": 0, "barrier_standard_error_eV": 0.14, "barrier_standard_error_is": "from the 0.14 eV by which such a contact's cells usually scatter", "chemical_potentials_against_the_elements_eV": {"B": -0.48, "P": -0.48, "Mg": -0.1, "La": -0.31}, "cells": [{"contact_face": "(100)", "contact_strains_percent": [-4.5, -4.5], "area_angstrom2": 51.3, "formula": "B45La9Mg19P52", "electron_barrier_eV": 0.88, "hole_barrier_eV": 1.07, "interface_energy_J_per_m2": -0.04, "rough_electron_barriers_at_the_semiconductors_upper_and_lower_faces_from_the_field_in_its_middle_eV": [0.76, 1.0], "k_mesh": [4, 4, 1], "largest_force_eV_per_angstrom": 0.109, "relaxation_settled": true, "thickest_mixed_layer_angstrom": 2.7, "contact_atoms": 28, "contact_atoms_over_3.6_angstrom_from_the_semiconductors": 12, "structure_from_the_learned_potential": {"lattice_angstrom": [[3.205, 6.409, 0.0], [-6.409, 3.205, 0.0], [0.709, 1.422, 37.778]], "species": ["Mg", "Mg", "Mg", "Mg", "P", "Mg", "La", "La", "La", "P", "P", "P", "P", "P", "B", "B", "B", "B", "B", "P", "P", "P", "P", "P", "B", "B", "B", "B", "B", "P", "P", "P", "P", "P", "B", "B", "B", "B", "B", "P", "P", "P", "P", "P", "B", "B", "B", "B", "B", "P", "P", "P", "P", "P", "B", "B", "B", "B", "B", "P", "P", "P", "P", "P", "B", "B", "B", "B", "B", "P", "P", "P", "P", "P", "B", "B", "B", "B", "B", "P", "P", "P", "P", "P", "B", "B", "B", "B", "B", "P", "P", "P", "P", "P", "B", "B", "B", "B", "B", "P", "P", "P", "P", "P", "La", "La", "Mg", "Mg", "P", "Mg", "Mg", "Mg", "Mg", "La", "La", "Mg", "Mg", "Mg", "Mg", "Mg", "Mg", "La", "La", "Mg", "Mg"], "cartesian_positions_angstrom": [[0.227, 6.795, -14.86], [-1.357, 3.457, -14.799], [-3.504, 8.242, -14.498], [-4.245, 3.61, -14.616], [1.274, 2.86, -14.671], [-2.918, 5.724, -12.817], [-0.015, 1.181, -12.412], [0.276, 4.616, -12.055], [-3.45, 1.918, -11.842], [-1.649, 6.349, -10.31], [1.613, 6.36, -10.253], [-1.545, 3.279, -10.244], [-4.784, 5.972, -10.191], [-4.838, 3.661, -10.091], [-0.017, 6.393, -9.153], [-3.179, 6.342, -9.089], [-3.169, 3.251, -9.079], [0.006, 3.177, -9.061], [-0.032, 0.057, -9.038], [-3.203, 8.0, -7.993], [-0.019, 8.009, -7.986], [0.023, 4.809, -7.957], [-3.156, 4.806, -7.886], [-0.047, 1.616, -7.879], [-1.608, 8.005, -6.836], [1.615, 4.814, -6.827], [-4.805, 4.806, -6.796], [-1.642, 1.611, -6.789], [-1.565, 4.8, -6.784], [-4.811, 3.195, -5.676], [1.607, 3.212, -5.674], [1.597, 6.408, -5.672], [-1.607, 3.204, -5.653], [-1.592, 6.413, -5.673], [0.002, 6.409, -4.532], [-3.21, 3.206, -4.53], [-3.2, 6.411, -4.537], [-0.002, 0.0, -4.537], [0.003, 3.203, -4.532], [-3.205, 1.602, -3.399], [-3.205, 4.807, -3.399], [-3.205, 8.012, -3.399], [0.0, 1.602, -3.399], [0.0, 4.807, -3.399], [1.602, 4.807, -2.266], [-1.602, 1.602, -2.266], [-1.602, 4.807, -2.266], [-1.602, 8.012, -2.266], [-4.807, 4.807, -2.266], [1.602, 6.409, -1.133], [-1.602, 3.205, -1.133], [-1.602, 6.409, -1.133], [-4.807, 3.205, -1.133], [1.602, 3.205, -1.133], [-3.205, 6.409, 0.0], [0.0, 0.0, 0.0], [0.0, 3.205, 0.0], [0.0, 6.409, 0.0], [-3.205, 3.205, 0.0], [-3.205, 8.012, 1.133], [0.0, 1.602, 1.133], [0.0, 4.807, 1.133], [-3.205, 1.602, 1.133], [-3.205, 4.807, 1.133], [-1.602, 4.807, 2.266], [-1.602, 8.012, 2.266], [-4.807, 4.807, 2.266], [1.602, 4.807, 2.266], [-1.602, 1.602, 2.266], [-1.602, 6.409, 3.399], [-4.807, 3.205, 3.399], [1.602, 3.205, 3.399], [1.602, 6.409, 3.399], [-1.602, 3.205, 3.399], [-0.0, 3.209, 4.534], [-0.0, 6.404, 4.536], [-3.205, 3.196, 4.536], [-3.205, 6.408, 4.53], [0.001, 0.009, 4.534], [-0.0, 4.805, 5.677], [-3.198, 1.588, 5.677], [-3.199, 4.802, 5.662], [-3.21, 8.015, 5.657], [-0.011, 1.616, 5.674], [-4.806, 4.838, 6.781], [-1.612, 7.975, 6.783], [1.609, 4.849, 6.805], [-1.604, 4.765, 6.814], [-1.605, 1.605, 6.844], [-4.812, 3.2, 7.842], [1.609, 3.268, 7.912], [-1.605, 6.345, 7.93], [1.603, 6.433, 8.006], [-1.615, 3.181, 8.014], [-3.206, 6.4, 9.06], [-3.303, 3.197, 9.063], [-6.333, 3.21, 9.067], [0.045, 3.239, 9.085], [-0.036, 6.387, 9.131], [0.461, 1.637, 10.168], [-3.639, 4.784, 10.193], [-2.827, 7.994, 10.171], [-0.43, 8.015, 10.232], [-0.041, 4.798, 10.316], [1.854, 6.463, 11.883], [-2.009, 6.114, 12.293], [0.56, 3.147, 12.386], [-3.969, 3.255, 12.481], [-1.712, 3.347, 13.592], [-5.833, 3.088, 14.777], [-4.058, 6.722, 14.836], [0.942, 7.655, 14.911], [-0.203, 4.948, 14.912], [1.811, 5.628, 17.262], [-2.997, 4.019, 16.376], [-1.461, 7.224, 16.817], [0.18, 2.419, 16.986], [-5.225, 3.284, 18.82], [-0.803, 4.884, 18.874], [-2.367, 1.77, 18.86], [-3.722, 6.198, 18.736], [0.391, 2.496, 20.939], [-1.842, 7.333, 21.105], [-2.941, 3.941, 20.658], [1.61, 5.836, 20.741]]}, "structure_relaxed_in_r2scan": {"lattice_angstrom": [[3.205, 6.409, 0.0], [-6.409, 3.205, 0.0], [0.808, 1.525, 37.754]], "species": ["Mg", "Mg", "Mg", "Mg", "P", "Mg", "La", "La", "La", "P", "P", "P", "P", "P", "B", "B", "B", "B", "B", "P", "P", "P", "P", "P", "B", "B", "B", "B", "B", "P", "P", "P", "P", "P", "B", "B", "B", "B", "B", "P", "P", "P", "P", "P", "B", "B", "B", "B", "B", "P", "P", "P", "P", "P", "B", "B", "B", "B", "B", "P", "P", "P", "P", "P", "B", "B", "B", "B", "B", "P", "P", "P", "P", "P", "B", "B", "B", "B", "B", "P", "P", "P", "P", "P", "B", "B", "B", "B", "B", "P", "P", "P", "P", "P", "B", "B", "B", "B", "B", "P", "P", "P", "P", "P", "La", "La", "Mg", "Mg", "P", "Mg", "Mg", "Mg", "Mg", "La", "La", "Mg", "Mg", "Mg", "Mg", "Mg", "Mg", "La", "La", "Mg", "Mg"], "cartesian_positions_angstrom": [[0.133, 6.682, -14.92], [-1.395, 3.513, -14.77], [-3.359, 8.154, -14.577], [-4.232, 3.795, -14.677], [1.159, 2.989, -14.659], [-2.966, 5.825, -12.716], [-0.019, 1.118, -12.385], [0.252, 4.619, -12.007], [-3.5, 1.903, -11.961], [-1.634, 6.543, -10.264], [1.598, 6.363, -10.229], [-1.557, 3.238, -10.282], [-4.776, 5.969, -10.161], [-4.826, 3.602, -10.079], [-0.013, 6.403, -9.112], [-3.173, 6.35, -9.088], [-3.163, 3.23, -9.086], [0.003, 3.168, -9.074], [-0.03, 0.053, -9.047], [-3.214, 8.002, -7.982], [-0.009, 8.015, -7.96], [0.014, 4.797, -7.957], [-3.146, 4.803, -7.904], [-0.042, 1.608, -7.886], [-1.61, 8.007, -6.828], [1.607, 4.81, -6.818], [-4.798, 4.803, -6.804], [-1.632, 1.614, -6.778], [-1.568, 4.795, -6.782], [-4.811, 3.198, -5.675], [1.61, 3.206, -5.674], [1.596, 6.407, -5.669], [-1.603, 3.206, -5.648], [-1.593, 6.411, -5.673], [0.001, 6.41, -4.531], [-3.21, 3.205, -4.53], [-3.199, 6.41, -4.537], [-0.003, -0.0, -4.536], [0.005, 3.202, -4.531], [-3.205, 1.602, -3.399], [-3.205, 4.807, -3.399], [-3.205, 8.012, -3.399], [0.0, 1.602, -3.399], [0.0, 4.807, -3.399], [1.602, 4.807, -2.266], [-1.602, 1.602, -2.266], [-1.602, 4.807, -2.266], [-1.602, 8.012, -2.266], [-4.807, 4.807, -2.266], [1.602, 6.409, -1.133], [-1.602, 3.205, -1.133], [-1.602, 6.409, -1.133], [-4.807, 3.205, -1.133], [1.602, 3.205, -1.133], [-3.205, 6.409, 0.0], [0.0, 0.0, 0.0], [0.0, 3.205, 0.0], [0.0, 6.409, 0.0], [-3.205, 3.205, 0.0], [-3.205, 8.012, 1.133], [0.0, 1.602, 1.133], [0.0, 4.807, 1.133], [-3.205, 1.602, 1.133], [-3.205, 4.807, 1.133], [-1.602, 4.807, 2.266], [-1.602, 8.012, 2.266], [-4.807, 4.807, 2.266], [1.602, 4.807, 2.266], [-1.602, 1.602, 2.266], [-1.602, 6.409, 3.399], [-4.807, 3.205, 3.399], [1.602, 3.205, 3.399], [1.602, 6.409, 3.399], [-1.602, 3.205, 3.399], [0.0, 3.206, 4.532], [-0.001, 6.402, 4.536], [-3.206, 3.196, 4.535], [-3.206, 6.406, 4.529], [-0.001, 0.007, 4.534], [-0.002, 4.8, 5.674], [-3.199, 1.588, 5.675], [-3.202, 4.8, 5.66], [-3.211, 8.013, 5.654], [-0.009, 1.614, 5.672], [-4.806, 4.833, 6.781], [-1.614, 7.974, 6.778], [1.608, 4.838, 6.802], [-1.607, 4.758, 6.808], [-1.603, 1.601, 6.838], [-4.81, 3.198, 7.843], [1.603, 3.259, 7.919], [-1.609, 6.342, 7.912], [1.605, 6.423, 7.991], [-1.614, 3.177, 8.013], [-3.2, 6.388, 9.047], [-3.307, 3.187, 9.064], [-6.332, 3.204, 9.059], [0.039, 3.24, 9.11], [-0.037, 6.366, 9.103], [0.455, 1.622, 10.177], [-3.64, 4.786, 10.178], [-2.8, 7.979, 10.14], [-0.427, 7.986, 10.188], [-0.042, 4.801, 10.315], [1.883, 6.332, 11.956], [-2.019, 6.132, 12.325], [0.59, 2.967, 12.538], [-3.935, 3.186, 12.463], [-1.721, 3.433, 13.64], [-5.785, 3.189, 14.75], [-3.987, 6.78, 14.85], [0.864, 7.742, 14.852], [-0.226, 5.035, 14.896], [1.814, 5.69, 17.222], [-2.983, 4.093, 16.514], [-1.453, 7.307, 16.903], [0.193, 2.465, 16.914], [-5.312, 3.395, 18.885], [-0.743, 4.843, 18.849], [-2.236, 1.831, 18.896], [-3.8, 6.291, 18.78], [0.369, 2.614, 21.007], [-1.638, 7.33, 20.825], [-2.979, 4.001, 20.662], [1.716, 5.855, 20.74]]}}], "notes_on_the_results": {"notes": ["in cell 1 the two interfaces together are rich in the semiconductor's anions, as the search could choose among a face's endings and add atoms; a real contact with fewer to draw on could have another barrier", "in its cell the two crystals have mixed, so the interface isn't abrupt: the barrier there is that of the mixed layer found, and not of the contact's own crystal and face, and the interface energy includes the heat of that reaction, as far as this thin cell and short search let it go", "the search could add or remove atoms at the chemical potentials given, as if from a reservoir, and the interface energy includes what that gained; had the two crystals been their only source, with pure elements left over, the same cells would give 0.62 J/m², or less if those elements reacted in turn"]}, "run_times": ["structure search with the learned potential PET-MAD (125 atoms): 719 s on 16 vCPUs (AMD EPYC).", "r²SCAN relaxation in our DFT code (125 atoms): 96 s on 16 vCPUs (AMD EPYC).", "r²SCAN single point in our DFT code (125 atoms): 385 s on 16 vCPUs (AMD EPYC)."]}